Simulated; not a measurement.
{"title": "A matched pair for the selective deposition of HfO₂: Hf(NMe₂)₄, with BuCN as the inhibitor, on Ru(0001) and on HfO₂", "precursor": "Hf(NMe₂)₄ [tetrakis(dimethylamido)hafnium]", "inhibitor": "BuCN [pentanenitrile]", "series": ["Selective deposition: Hf(NMe₂)₄ [tetrakis(dimethylamido)hafnium], after each inhibitor, on two surfaces. The first is bare Ru(0001), and the second is amorphous HfO₂ with 6.7 OH per nm²"], "method": "Plane-wave PAW DFT, on periodic slabs. Learned potentials quenched any glass and proposed the poses and paths, and r²SCAN+rVV10 refined the lowest, so it gives the structures, bond lengths and charges. The other functionals' energies are single points on those structures, with hybrids only where the slab has a gap. A lower pose or path may exist, and only a few sorts of first reaction were searched. On a layer those were up to three sorts at what is left of the surface, and one attack on the inhibitor.", "known_errors": "Such calculations failed our test of whether they predict a measured selectivity. A kinetic rule, which we fixed beforehand, turned their energies into a call of growth on one surface, on the other, or with no selectivity. It was right for 22 of 50 published cases (44%), where always saying “no selectivity” is right for 25. Of the 25 selective cases it got 6 and had 3 backwards, and it called 9 of the other 25 selective. Where all the functionals agreed it was right for 19 of 38. On 24 further cases it got 11, as does that same guess. This tests the slabs, the energies and that rule together, and says nothing of any one energy's accuracy. The simpler comparisons of rates that are given here weren't tested themselves, and neither they nor the methods' agreement should be read as a forecast of whether or where a film grows. Each surface is one small, ideal patch, which is taken to stay as it is. A rate is that of the most reactive site that was found, however scarce, so a face with few such sites can seem as reactive as one with many. Steps, grain boundaries, dirt, later reactions, the precursor's decomposition in the gas and the growth of nuclei are left out, so a ratio of first steps' rates isn't a film's selectivity. This method's transition states missed our check against measurements: r²SCAN+rVV10 put 18 of 19, mostly of small molecules on silicon and metals, lower against the gas than experiments do, and was off by 0.38 eV on average (76% of their mean size, or 3.7 decades in a rate at 250 °C), and rev-vdW-DF2 by 0.30 eV (59%). A second check judged r²SCAN+rVV10's mean errors by pass marks that we fixed beforehand. Its measurements are mostly of small molecules, and its desorptions mostly of weakly bound ones, near 200 K. The 55 free-energy barriers to desorption from metals were 22% off, mostly too high, which passes, but is no better than guessing one value for all (rev-vdW-DF2 was 30% off, mostly too low, and misses). Without Au and Ag r²SCAN+rVV10's error is 32%, which would miss. The 31 on bare oxides and graphite were 18% off, which passes (rev-vdW-DF2 was 29% off, and misses). The 20 prefactors of desorption were 1.5 decades off, mostly too high, which only just passes, but is no better than guessing one value for all. The 16 free-energy barriers to a first reaction on metals were 26% off, mostly too low, which misses (rev-vdW-DF2 was 26% off, mostly too low, and misses). The 14 free-energy barriers to a layer's decomposition on metals were 51% off, mostly too high, which misses, and is no better than guessing one value for all (rev-vdW-DF2 was 50% off, and misses). The worst was four times too high, in a perfect layer that left its fragments no free site, and 3 more layers gave no value. The 10 chances that a precursor reacts at a collision were 4.2 decades off, too high in 8, which misses, and is no better than guessing one value for all (rev-vdW-DF2 was 4.0 decades off, too high in 8, and misses). About half of those references are our estimates from the dose that saturates a face, whereas the calculation is for its best site. The 12 chances that H₂ or CH₄ reacts at a collision with a metal were 1.6 decades off, too high in 12, which passes (rev-vdW-DF2 was 1.0 decades off, too high in 10, and passes). The 43 full layers' densities were 27% off, which misses. On metals the outcome was right for 42 of 43 molecules that react on heating, and 18 of 27 that leave whole, which misses. Another 5 of its slowest cases hadn't ended. No rate was checked for a precursor of Mo, Ru or Hf, on a native oxide, or for any precursor on a layer.", "definitions": "Energies are electronic ones, in eV, with no zero-point term. A binding energy, a top and a reaction energy count from the surface and the molecule apart, and are negative where they lie lower. A reaction's top is its highest saddle, or what stands in for one, and its products may lie higher still. Its barrier is that top above the whole molecule's bound state, as it's given. No barrier was searched between that state and the gas or a path's start, so the desorption barrier is taken as the binding's size. A reaction's values are those of the site where its path was followed, and its product may lie lower at another. A table of the fastest reaction's rates takes each method's own fastest at each temperature. But on a layer each reaction's way in from the gas was followed too, and gives the top where it's the harder step. A star marks what is bound to the surface, and ·H a molecule or ligand that has taken up a hydrogen.", "rates": {"about": "Rates are by transition-state theory, from each named method's energies on r²SCAN+rVV10's structures, with a value for each temperature. The spread is the range of the methods' logarithms. rev-vdW-DF2 and optB88-vdW are close kin, so their agreement shows little. Gases are ideal, with their translation, rigid rotation, symmetry number and spin. Calculated vibrations are r²SCAN+rVV10's harmonic ones, of the whole molecule and of the surface's light atoms that it engages. A small imaginary one counts as real, and any under 50 cm⁻¹ is raised to that. Estimated vibrations come from a rule of ours, which turns a gas's rigid motions into soft vibrations and is fitted to calculated ones, so their prefactors are only typical ones. On 919 calculated states, most of them outside that fit, it misses the free energy's thermal part by 12% on average (about 13-fold in a rate at 280 °C), and by far more with bulky ligands, so it's shifted to match a like calculated state where there is one. For a bulky precursor that is bonded or reacting on an insulator's layer, that shift instead comes from fits of ours to how tightly its structure is held, made on about 4,000 calculated states. With each face left out in turn, they miss those states' thermal part by 5% on average (about threefold in a rate at 250 °C). They're less sure in the most crowded states, and at a top that is no saddle. On a conductor's layer the same fits are used, and are less sure, since they were made on insulators. They're corrected there by half of their mean miss on the clean face, for that precursor or else for others. Every site is taken to cover 0.2 nm², to match the calculated one, to ignore its neighbours and to trap each molecule that strikes it while it's empty. Desorption follows from that by detailed balance. “At once” marks a constant over kT/h, about 10¹³ s⁻¹, where this theory fails and no spread is given. A reaction's rate is how fast an unreacted site is converted for good, if that were its only reaction. A product can fall back until its by-product leaves, or until a further step uses it up, which is assumed to take a second. Only the time that a site spends unreacted is counted, so a rate can exceed that step's. An H atom that splits off an arriving molecule on a metal is assumed not to return. The rate includes the wait for a molecule, so it can't exceed the collisions, and methods that all reach that limit may still differ on the barrier. Tunnelling, other conformers and a weakly bound molecule's free gliding are left out, so the spread isn't the whole error. These are single steps on an ideal face, and not rates of growth.", "celsius": [150, 250, 350], "pressures_Pa": {"precursor": 10, "inhibitor": 100}}, "surfaces": {"Ru(0001)": {"is": "bare Ru(0001)", "work_function_eV": {"r²SCAN+rVV10": 5.15}}, "HfO₂": {"is": "amorphous HfO₂ with 6.7 OH per nm²", "note": "This is one patch of 1.2 nm² of one glass, whose sites differ from each other and from other patches'.", "slab's_band_edges_from_the_vacuum_eV": {"r²SCAN+rVV10": {"highest_filled": -5.69, "lowest_empty": -1.4}, "HSE06-D3(BJ)": {"highest_filled": -6.39, "lowest_empty": -1.07}}}}, "precursor_on_the_clean_surfaces": {"Ru(0001)": {"cell": "1.01 nm², 64 atoms before the gas, 3×3 k-points and 510 eV", "doubts": ["Some of these results are doubtful; see the notes after them."], "whole_molecule": {"held_by": "3 bonds between its Hf and the face's Ru and 3 bonds between its N and the face's Ru", "shortest_distances_Å": {"its Hf to the face's Ru": 2.85, "its N to the face's Ru": 2.22}, "its_most_stretched_bond": "Hf–N, by 5%", "bader_charge_of_the_bound_molecule_e": 0.01, "binding_energy_eV": {"r²SCAN+rVV10": -4.0, "rev-vdW-DF2": -3.24, "optB88-vdW": -3.21, "spread": "0.79 eV (20%)"}, "vibrations": "calculated", "desorption": {"log10_rate_constant_per_second": {"r²SCAN+rVV10": [-23.9, -14.8, -8.6], "rev-vdW-DF2": [-14.8, -7.4, -2.5], "optB88-vdW": [-14.5, -7.2, -2.3], "spread": [9.4, 7.6, 6.3]}}}, "fastest_reaction_by_r²SCAN+rVV10_at_250_C": {"equation": "Hf(NMe₂)₄ → C₈H₂₃HfN₄* + H*, by C–H scission", "doubts": ["Some of these results are doubtful; see the notes after them."], "sort": "scission of one of its C–H bonds", "lengths_at_its_top_Å": {"C–H, parting": 1.52}, "bader_charge_of_the_gas's_atoms_at_its_end_e": -0.48, "barrier_eV": {"r²SCAN+rVV10": 0.43, "rev-vdW-DF2": 0.4, "optB88-vdW": 0.49, "spread": "0.09 eV (21%)"}, "reaction_energy_eV": {"r²SCAN+rVV10": -4.51, "rev-vdW-DF2": -3.7, "optB88-vdW": -3.55, "spread": "0.96 eV (21%)"}, "vibrations": "calculated", "notes_on_the_results": {"doubts": ["On its path the molecule comes near its periodic image, so the values include that contact."]}}, "log10_rate_of_the_fastest_reaction_per_site_per_second": {"r²SCAN+rVV10": [4.1, 4.1, 4.0], "rev-vdW-DF2": [4.1, 4.1, 4.0], "optB88-vdW": [4.1, 4.1, 4.0], "spread": [0.0, 0.0, 0.0]}, "other_reactions": [{"equation": "Hf(NMe₂)₄ → Hf(NMe₂)₃* + NMe₂*", "doubts": ["Some of these results are doubtful; see the notes after them."], "r²SCAN+rVV10": {"reaction_energy_eV": -3.94}, "notes_on_the_results": {"doubts": ["At 250 °C its product mostly falls back.", "On its path the molecule comes near its periodic image, so the values include that contact."]}}], "notes_on_the_results": {"doubts": ["The bound molecule comes within 2.8 Å of its periodic image, so its energy includes that contact."]}}, "HfO₂": {"cell": "1.19 nm², 105 atoms before the gas, 1×1 k-points and 540 eV", "doubts": ["Some of these results are doubtful; see the notes after them."], "whole_molecule": {"held_by": "1 bond between its Hf and the face's O, 1 bond between its N and the face's Hf and 1 hydrogen bond between its N and the face's H", "shortest_distances_Å": {"its Hf to the face's O": 2.13, "its N to the face's Hf": 2.33, "its N to the face's H": 1.88}, "its_most_stretched_bond": "Hf–N, by 11%", "bader_charge_of_the_bound_molecule_e": 0.07, "binding_energy_eV": {"r²SCAN+rVV10": -2.19, "rev-vdW-DF2": -1.83, "optB88-vdW": -2.14, "HSE06-D3(BJ)": -2.18, "ωB97M-V": -2.24, "spread": "0.41 eV (19%)"}, "vibrations": "calculated", "desorption": {"log10_rate_constant_per_second": {"r²SCAN+rVV10": [-2.5, 2.2, 5.5], "rev-vdW-DF2": [1.7, 5.7, 8.3], "optB88-vdW": [-1.9, 2.7, 5.9], "HSE06-D3(BJ)": [-2.4, 2.3, 5.5], "ωB97M-V": [-3.2, 1.7, 5.0], "spread": [4.9, 4.0, 3.3]}}}, "fastest_reaction_by_r²SCAN+rVV10_at_250_C": {"equation": "O–H* + Hf(NMe₂)₄ → O–Hf(NMe₂)₃* + HNMe₂", "doubts": ["Some of these results are doubtful; see the notes after them."], "sort": "exchange of its NMe₂ with the face's O–H", "lengths_at_its_top_Å": {"O–H, parting": 1.1, "H–N, forming": 1.5, "Hf–O, forming": 2.56}, "barrier_eV": {"r²SCAN+rVV10": 0.13, "rev-vdW-DF2": 0.16, "optB88-vdW": 0.12, "HSE06-D3(BJ)": 0.13, "ωB97M-V": 0.11, "spread": "0.05 eV (38%)"}, "desorption_barrier_of_the_by_product_eV": {"r²SCAN+rVV10": 1.08, "rev-vdW-DF2": 0.94, "optB88-vdW": 1.08, "HSE06-D3(BJ)": 0.92, "ωB97M-V": 1.17, "spread": "0.25 eV (23%)"}, "vibrations": "calculated and estimated", "notes_on_the_results": {"doubts": ["Another proposed path, which might be lower, came to nothing in DFT."]}}, "log10_rate_of_the_fastest_reaction_per_site_per_second": {"r²SCAN+rVV10": [4.1, 4.1, 4.0], "rev-vdW-DF2": [4.1, 4.1, 3.9], "optB88-vdW": [4.1, 4.1, 4.0], "HSE06-D3(BJ)": [4.1, 4.1, 4.0], "ωB97M-V": [4.1, 4.1, 4.0], "spread": [0.0, 0.0, 0.1]}, "other_reactions": [{"equation": "Hf(NMe₂)₄ → HfC₈H₂₄N₄(H)*, with what it took from the face in brackets", "no_result": "DFT followed it, but its top, its product or its rate was unsound, so its values are left out. As calculated it wasn't clearly faster than those that are given, though it might be."}, {"equation": "Hf(NMe₂)₄ → Hf(NMe₂)₃* + NMe₂*", "no_result": "DFT followed it, but its top, its product or its rate was unsound, so its values are left out. As calculated it wasn't clearly faster than those that are given, though it might be."}], "notes_on_the_results": {"doubts": ["The face has rearranged under the bound molecule, in that 1 of its Hf–O bonds parted. The binding includes that, and no barrier to it was searched for."]}}}, "inhibitor_on_the_clean_surfaces": {"Ru(0001)": {"cell": "1.01 nm², 64 atoms before the gas, 3×3 k-points and 510 eV", "whole_molecule": {"held_by": "3 bonds between its N and the face's Ru and 3 bonds between its C and the face's Ru", "shortest_distances_Å": {"its N to the face's Ru": 2.03, "its C to the face's Ru": 2.16}, "its_most_stretched_bond": "C–N, by 16%", "bader_charge_of_the_bound_molecule_e": -0.85, "binding_energy_eV": {"r²SCAN+rVV10": -2.47, "rev-vdW-DF2": -2.15, "optB88-vdW": -2.03, "spread": "0.44 eV (18%)"}, "vibrations": "calculated", "desorption": {"log10_prefactor_per_second_at_250_C": 18.8, "log10_rate_constant_per_second": {"r²SCAN+rVV10": [-10.7, -5.0, -1.2], "rev-vdW-DF2": [-6.9, -1.9, 1.4], "optB88-vdW": [-5.5, -0.8, 2.3], "spread": [5.2, 4.2, 3.5]}}}, "fastest_reaction_by_r²SCAN+rVV10_at_250_C": {"equation": "BuCN → C₅H₈N* + H*, by C–H scission", "doubts": ["Some of these results are doubtful; see the notes after them."], "sort": "scission of one of its C–H bonds", "lengths_at_its_top_Å": {"C–H, parting": 1.6}, "bader_charge_of_the_gas's_atoms_at_its_end_e": -1.32, "barrier_eV": {"r²SCAN+rVV10": 0.75, "rev-vdW-DF2": 0.74, "optB88-vdW": 0.85, "spread": "0.11 eV (15%)"}, "top_eV": {"r²SCAN+rVV10": -1.73, "rev-vdW-DF2": -1.41, "optB88-vdW": -1.18, "spread": "0.55 eV (32%)"}, "vibrations": "calculated", "log10_prefactor_per_second_at_250_C": 12.8, "notes_on_the_results": {"doubts": ["By r²SCAN+rVV10 at 250 °C its H could return within a second, so its rate holds only if that H is carried off."]}}, "log10_rate_of_the_fastest_reaction_per_site_per_second": {"r²SCAN+rVV10": [5.1, 5.4, 5.4], "rev-vdW-DF2": [5.1, 5.4, 5.4], "optB88-vdW": [4.1, 5.3, 5.4], "spread": [1.0, 0.1, 0.0]}}, "HfO₂": {"cell": "1.19 nm², 105 atoms before the gas, 1×1 k-points and 540 eV", "whole_molecule": {"held_by": "1 bond between its N and the face's Hf", "shortest_distances_Å": {"its N to the face's Hf": 2.44}, "bader_charge_of_the_bound_molecule_e": 0.01, "binding_energy_eV": {"r²SCAN+rVV10": -1.18, "rev-vdW-DF2": -0.97, "optB88-vdW": -1.19, "HSE06-D3(BJ)": -1.23, "ωB97M-V": -1.23, "spread": "0.26 eV (22%)"}, "vibrations": "calculated", "desorption": {"log10_prefactor_per_second_at_250_C": 17.8, "log10_rate_constant_per_second": {"r²SCAN+rVV10": [5.0, 7.5, 9.1], "rev-vdW-DF2": [7.6, 9.5, 10.8], "optB88-vdW": [4.8, 7.3, 9.0], "HSE06-D3(BJ)": [4.4, 7.0, 8.7], "ωB97M-V": [4.4, 7.0, 8.7], "spread": [3.2, 2.5, 2.1]}}}, "fastest_reaction_by_r²SCAN+rVV10_at_250_C": {"equation": "O–H* + BuCN → O–(BuCN·H)*", "sort": "addition of the face's O–H across its C≡N bond", "lengths_at_its_top_Å": {"O–H, parting": 0.97, "H–N, forming": 2.68, "C–O, forming": 1.48}, "bader_charge_of_the_gas's_atoms_at_its_end_e": 0.18, "barrier_eV": {"r²SCAN+rVV10": 1.34, "rev-vdW-DF2": 1.32, "optB88-vdW": 1.45, "HSE06-D3(BJ)": 1.39, "ωB97M-V": 1.63, "spread": "0.31 eV (23%)"}, "top_eV": {"r²SCAN+rVV10": 0.16, "rev-vdW-DF2": 0.36, "optB88-vdW": 0.25, "HSE06-D3(BJ)": 0.16, "ωB97M-V": 0.41, "spread": "0.25 eV (156%)"}, "vibrations": "calculated", "log10_prefactor_per_second_at_250_C": 10.6}, "log10_rate_of_the_fastest_reaction_per_site_per_second": {"r²SCAN+rVV10": [-4.3, -3.8, -5.4], "rev-vdW-DF2": [-6.1, -6.3, -7.6], "optB88-vdW": [-5.5, -4.8, -6.3], "HSE06-D3(BJ)": [-4.8, -3.6, -4.9], "ωB97M-V": [-7.7, -5.8, -6.1], "spread": [3.4, 2.7, 2.7]}}}, "inhibitor_layers": {"Ru(0001)": {"form": "a layer of C₅H₈N from BuCN, held by N–Ru and C–Ru bonds (BuCN → C₅H₈N* + ½ H₂)", "molecules_in_the_cell": 4, "molecules_per_nm2": 2.5, "height_Å": 4.1, "bonds_to_the_face": {"C–Ru": {"for_each_molecule": 3.8, "mean_Å": 2.21}, "N–Ru": {"for_each_molecule": 3.0, "mean_Å": 2.1}}, "share_of_the_face_hidden_from_above": 0.85, "widest_opening_from_above_Å": 2.6, "widest_opening_with_one_missing_Å": 4.7, "energy_of_adding_the_first_eV": {"r²SCAN+rVV10": -1.81, "rev-vdW-DF2": -1.51, "optB88-vdW": -1.32, "spread": "0.49 eV (27%)"}}, "HfO₂": {"form": "a layer of C₅H₁₀N from BuCN, held by C–O and N–Hf bonds, in place of some of the face's H (BuCN + H* → C₅H₁₀N*)", "molecules_in_the_cell": 4, "molecules_per_nm2": 3.3, "height_Å": 4.5, "bonds_to_the_face": {"C–Hf": {"for_each_molecule": 0.5, "mean_Å": 2.64}, "C–O": {"for_each_molecule": 1.0, "mean_Å": 1.29}, "N–Hf": {"for_each_molecule": 0.8, "mean_Å": 2.26}}, "hydrogen_bonds": {"the face's O–H to its N": {"for_each_molecule": 0.2, "mean_Å": 2.17}}, "share_of_the_face_hidden_from_above": 0.91, "widest_opening_from_above_Å": 2.2, "widest_opening_with_one_missing_Å": 3.9, "face's_protons_left_in_the_cell": {"O–H": 4}, "energy_of_adding_the_first_eV": {"r²SCAN+rVV10": -1.43, "rev-vdW-DF2": -1.19, "optB88-vdW": -1.28, "HSE06-D3(BJ)": -1.46, "ωB97M-V": -1.27, "spread": "0.27 eV (19%)"}, "notes_on_the_results": {"doubts": ["By r²SCAN+rVV10 this form wouldn't be taken up in 100 s at 100 Pa and then stay for a second, between 100 and 300 °C, so the layer may not form."]}}}, "precursor_on_a_full_layer": {"Ru(0001)": {"cell": "1.57 nm², with 156 atoms in the slab and its layer, 2×2 k-points and a cutoff of 510 eV", "whole_molecule": {"held_by": "no bond or hydrogen bond, going by distances", "shortest_distances_Å": {"its H to the face's Ru": 2.69}, "height_of_its_Hf_above_the_undisturbed_layer's_highest_heavy_atom_Å": 3.0, "bader_charge_of_the_bound_molecule_e": 0.01, "binding_energy_eV": {"r²SCAN+rVV10": -0.87, "rev-vdW-DF2": -0.68, "optB88-vdW": -1.0, "spread": "0.32 eV (37%)"}, "vibrations": "estimated", "desorption": {"log10_prefactor_per_second_at_250_C": 19.1, "log10_rate_constant_per_second": {"r²SCAN+rVV10": [10.1, 11.8, 13.0], "rev-vdW-DF2": [12.3, "at once", "at once"], "optB88-vdW": [8.5, 10.6, 11.9], "spread": [3.8, null, null]}}}, "fastest_reaction_by_r²SCAN+rVV10_at_250_C": {"equation": "Hf(NMe₂)₄ → C₈H₂₃HfN₄* + H*, by C–H scission", "doubts": ["Some of these results are doubtful; see the notes after them."], "sort": "scission of one of its C–H bonds", "lengths_at_its_top_Å": {"C–H, parting": 1.64}, "barrier_eV": {"r²SCAN+rVV10": 0.58, "rev-vdW-DF2": 0.61, "optB88-vdW": 0.68, "spread": "0.10 eV (17%)"}, "top_eV": {"r²SCAN+rVV10": -0.29, "rev-vdW-DF2": -0.07, "optB88-vdW": -0.32, "spread": "0.25 eV (86%)"}, "reaction_energy_eV": {"r²SCAN+rVV10": -0.74, "rev-vdW-DF2": -0.48, "optB88-vdW": -0.75, "spread": "0.27 eV (36%)"}, "vibrations": "estimated", "log10_prefactor_per_second_at_250_C": 12.0, "notes_on_the_results": {"doubts": ["By r²SCAN+rVV10 at 250 °C its H could return within a second, so its rate holds only if that H is carried off."]}}, "log10_rate_of_the_fastest_reaction_per_site_per_second": {"r²SCAN+rVV10": [1.5, 0.6, 0.0], "rev-vdW-DF2": [-1.0, -1.5, -1.7], "optB88-vdW": [1.9, 0.9, 0.3], "spread": [2.9, 2.4, 2.0]}, "other_reactions": [{"equation": "Hf(NMe₂)₄ → Hf(NMe₂)₃* + NMe₂*", "doubts": ["Some of these results are doubtful; see the notes after them."], "r²SCAN+rVV10": {"top_eV": 0.51, "reaction_energy_eV": 0.19}, "notes_on_the_results": {"doubts": ["At 250 °C its product mostly falls back.", "Its saddle wasn't followed down to the reactants and the products.", "The search moved inhibitors by up to 1.9 Å across the face, and the energies include that. No barrier to those moves was calculated, so the layer may block more than this shows."]}}]}, "HfO₂": "It wasn't calculated, since this layer isn't shown to stay at any of these temperatures, by any of the methods."}, "precursor_on_a_layer_with_one_molecule_missing": {"Ru(0001)": {"cell": "1.57 nm², with 142 atoms in the slab and its layer, 2×2 k-points and a cutoff of 510 eV", "not_searched": ["No further reaction was searched, since in the learned potential the precursor reacts freely with the face itself."], "whole_molecule": {"held_by": "bonding of its Hf to an inhibitor's N, bonding of its N to the face's Ru and bonding of its Hf to the face's Ru", "shortest_distances_Å": {"its Hf to the face's Ru": 3.44, "its N to the face's Ru": 2.23, "its Hf to an inhibitor's N": 2.29}, "height_of_its_Hf_above_the_undisturbed_layer's_highest_heavy_atom_Å": 0.3, "bader_charge_of_the_bound_molecule_e": 0.2, "binding_energy_eV": {"r²SCAN+rVV10": -2.06, "rev-vdW-DF2": -1.6, "optB88-vdW": -1.9, "spread": "0.46 eV (22%)"}, "vibrations": "estimated", "desorption": {"log10_prefactor_per_second_at_250_C": 23.7, "log10_rate_constant_per_second": {"r²SCAN+rVV10": [-1.0, 3.8, 6.9], "rev-vdW-DF2": [4.5, 8.2, 10.7], "optB88-vdW": [1.0, 5.3, 8.3], "spread": [5.5, 4.4, 3.8]}}}, "fastest_reaction_by_r²SCAN+rVV10_at_250_C": {"equation": "Hf(NMe₂)₄ → C₈H₂₃HfN₄* + H*, by C–H scission", "doubts": ["Its way in between the inhibitors wasn't followed all the way from the gas, and may have a higher point.", "Its product was made from a whole precursor that had reached the metal, by moving one H atom, and no path to that form was searched. Its top was started from the clean face's saddle, set where that product lies.", "Some of these results are doubtful; see the notes after them."], "sort": "scission of one of its C–H bonds", "lengths_at_its_top_Å": {"C–H, parting": 1.51}, "barrier_eV": {"r²SCAN+rVV10": 0.03, "rev-vdW-DF2": 0.26, "optB88-vdW": 0.51, "spread": "0.48 eV"}, "top_eV": {"r²SCAN+rVV10": -2.03, "rev-vdW-DF2": -1.34, "optB88-vdW": -1.39, "spread": "0.69 eV (34%)"}, "reaction_energy_eV": {"r²SCAN+rVV10": -2.41, "rev-vdW-DF2": -1.9, "optB88-vdW": -2.03, "spread": "0.51 eV (21%)"}, "vibrations": "estimated", "log10_prefactor_per_second_at_250_C": 11.0, "notes_on_the_results": {"doubts": ["By r²SCAN+rVV10 at 250 °C its H could return within a second, so its rate holds only if that H is carried off.", "Its saddle wasn't followed down to the reactants and the products."]}}, "log10_rate_of_the_fastest_reaction_per_site_per_second": {"r²SCAN+rVV10": [4.1, 4.1, 4.0], "rev-vdW-DF2": [4.1, 3.9, 2.2], "optB88-vdW": [4.1, 4.0, 2.7], "spread": [0.0, 0.2, 1.8]}}, "HfO₂": "It wasn't calculated, since this layer isn't shown to stay at any of these temperatures, by any of the methods."}, "comparison": {"about": "These are calculated steps on ideal slabs, and no forecast of whether or where a film grows, even where the methods agree. A rule that we built on such steps called 22 of 50 published cases of selective deposition rightly (44%), where always saying “no selectivity” gets 25. What follows comes from the same states as the rates above. The precursor's uptake is how often an empty site gains it for at least a second. Where the bound molecule stays that long, every collision is assumed to count, less any that a calculated saddle before that state turns back. Otherwise it's the collisions times the chance of its likeliest reaction that leaves its central atom there. It has a range where a product can fall back or carry that atom off, or where the whole molecule, if it ignored its neighbours, would fill most sites but leaves within a second, as the further step that uses that state up takes a second or no time. Where r²SCAN+rVV10 has a by-product leave within that second, its calculated exit is the further step, and gives no range. By our own criterion the inhibitor stays where a lone molecule takes the layer's form within 100 s at 100 Pa, and then can't return to the gas within a second. A form that loses an H to a metal, or an acidic one to a bare metallic nitride's N or a metal's adsorbed O (whose hop to the metal is assumed), stays instead unless it's over 0.2 eV uphill in free energy, with that H adsorbed or gone as H₂ at 0.1 Pa, and always where we lack the H's energy. The layer is then taken to be complete, unless heat removes one of its molecules, or takes one over the top of a scission on a metal (other than a β hydrogen's), within a second, which may only thin it, and the precursor then has no rate. Nor has it where a form that wouldn't last crosses such a top, or loses one of two fragments other than H, sooner than it returns to the gas. Otherwise, where no form stays the surface is taken to be clean, though a few molecules may still break there, and where only another form does, whose layer wasn't calculated, the precursor has no rate. A layer is full by our own cut-off on what a further molecule gains, and a missing molecule's site is as it was before the inhibitor came. Further bonds, cross-links and reactions of a molecule's leftover ligands are left out, and only a few sorts of loss were searched. A form that has given off a by-product is assumed not to return, though on a hydroxylated oxide it might, by taking a neighbouring OH's proton.", "the_inhibitor's_fate": {"Ru(0001)": {"note": "These leave out its decomposition, which has no calculated rate.", "r²SCAN+rVV10": ["stays unless it decomposes", "stays unless it decomposes", "stays unless it decomposes"], "rev-vdW-DF2": ["stays unless it decomposes", "stays unless it decomposes", "stays unless it decomposes"], "optB88-vdW": ["stays in another form", "stays unless it decomposes", "stays unless it decomposes"]}, "HfO₂": {"r²SCAN+rVV10": ["reacts too slowly to stay", "doesn't stay", "doesn't stay"], "rev-vdW-DF2": ["reacts too slowly to stay", "doesn't stay", "doesn't stay"], "optB88-vdW": ["reacts too slowly to stay", "doesn't stay", "doesn't stay"], "HSE06-D3(BJ)": ["reacts too slowly to stay", "reacts too slowly to stay", "doesn't stay"], "ωB97M-V": ["reacts too slowly to stay", "reacts too slowly to stay", "doesn't stay"]}}, "log10_of_the_precursor's_uptake_on_Ru(0001)_over_that_on_HfO₂": {"without the inhibitor": {"r²SCAN+rVV10": [0.0, 0.0, 0.0], "rev-vdW-DF2": [0.0, 0.0, 0.2], "optB88-vdW": [0.0, 0.0, 0.0], "spread": [0.0, 0.0, 0.2]}}, "at_250_C": {"the inhibitor": "By r²SCAN+rVV10, on Ru(0001) the inhibitor stays unless it decomposes, and on HfO₂ it doesn't stay. On Ru(0001) no rate is given for the layer's loss by heat or H₂O.", "without the inhibitor": "By r²SCAN+rVV10, on Ru(0001) the precursor binds by 4.0 eV and stays, and is assumed to be taken up at every collision, which is an upper limit, as any barrier on its way in is left out. On HfO₂ the precursor is taken up by reacting (O–H* + Hf(NMe₂)₄ → O–Hf(NMe₂)₃* + HNMe₂), at about 10^4 s⁻¹. Its calculated uptake is within tenfold on the two by all 3 methods. It's over 1 s⁻¹ on both by all 3 methods."}}, "run_times": {"about": "Measured hours of all the calculations that this pair draws on, most of which other records share. A card is a GPU.", "programs": ["dft", "dft", "PET-MAD-S 1.6.0", "simple-dftd3 1.7"], "r²SCAN+rVV10": {"core_hours": 1149.25}, "rev-vdW-DF2": {"core_hours": 158.48}, "optB88-vdW": {"core_hours": 141.27}, "HSE06-D3(BJ)": {"core_hours": 33.19, "card_hours": 0.08}, "ωB97M-V": {"core_hours": 157.4, "card_hours": 0.17}, "searches, and other runs": {"core_hours": 341.73, "card_hours": 0.26}}}